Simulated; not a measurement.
{"formula": "BiIn2GaS6", "space_group": "P2_1/m", "property": "point defect", "of": {"defect": "Pb on Bi's site"}, "method": {"name": "r²SCAN+rVV10 supercell at one k-point, searched from several starting structures in PBEsol, corrected for its size, and set against HSE06's band edges", "program": "VASP 6.6.1, with our DFT code for the band edges and the permittivity, and pydefect 0.10.1 for the correction", "known_error": "Twenty-four acceptors' levels were 0.26 eV from measured ones on average, and mostly too deep; formation energies were 0.5 eV off for Schottky and Frenkel pairs, nearly all in halides, and a like calculation of neutral oxygen vacancies was 0.8 eV off."}, "notes": ["Charges from +3 to −1 were calculated, in a supercell of 60 atoms whose images lie 11.2 Å apart. There, at one mean-value k-point, away from Γ, VASP relaxed 18 defect structures with PBEsol, and then, with r²SCAN+rVV10, the best at each charge that the defect held. A relaxation stops, often at its first step in the second functional, once it is predicted to gain under 4 meV more in the first or 8 meV in the second, and that gain is counted. One that runs out of steps may have up to 50 meV left. The size correction (after Kumagai and Oba) uses a static permittivity of 13 to 25 by axis.", "Spin–orbit coupling is left out, and could move a level in the 6p shell of Pb by half an eV or more, though hardly one in its 6s shell.", "This Pb has no valence electron left to give once the defect's charge is +1, so at +3 the further holes are on the host's atoms. Only the nearest neighbours are listed, so longer bonds may be left out. In such a compound of Bi, HSE06's gap may be too wide as well as too narrow, and the levels' depths err with it. The edges' error also passes into the formation energies of charged states, and of those with a shallow or localised carrier.", "The remaining notes are on the crystal's structure and ground state.", "Without spin–orbit coupling, the gap in r²SCAN+rVV10 of a compound of Pb, Bi or Po can be far wider than the real one, as it is in PbTe and Bi₂Te₃.", "With spin–orbit coupling a gap in r²SCAN+rVV10 is usually too narrow, so it needn't be nearer the real one than the gap without."], "values": {"host_band_gap_eV": 2.72, "stable_charges": [3, 1, -1], "further_charges_may_be_stable": true, "transition_levels": [{"charges": "+3/+1", "above_valence_band_eV": 0.5, "below_conduction_band_eV": 2.22}, {"charges": "+1/-1", "above_valence_band_eV": 0.53, "below_conduction_band_eV": 2.19}], "formation_energy_with_fermi_level_at_valence_band_top_eV": {"+3": -0.42, "+2": 0.15, "+1": 0.58, "0": 1.38, "-1": 1.64}, "formation_energy_with_fermi_level_in_mid_gap_eV": 0.28, "growth_for_these_energies": {"favours_the_defect": "most", "chemical_potentials_from_elements_at_0_K_eV": {"Pb": -1.52, "Bi": -1.2}, "in_equilibrium_with": ["elemental S", "solid In₂S₃ from the Materials Project", "solid PbGa₂S₄ from the Materials Project", "solid PbIn₂S₄ from the Materials Project"]}}, "structure": {"cell": {"a": 11.186, "b": 3.8, "c": 12.283, "beta": 116.81}, "sites": [["Bi", "2e", 0.0936, 0.25, 0.388], ["In", "2e", 0.2401, 0.25, 0.7764], ["In", "2e", 0.4498, 0.25, 0.3563], ["Ga", "2e", 0.6666, 0.25, 0.9058], ["S", "2e", 0.0109, 0.25, 0.7803], ["S", "2e", 0.2381, 0.25, 0.1309], ["S", "2e", 0.4584, 0.25, 0.7336], ["S", "2e", 0.6418, 0.25, 0.0769], ["S", "2e", 0.656, 0.25, 0.5688], ["S", "2e", 0.8593, 0.25, 0.396]], "relaxed_in": "r²SCAN+rVV10", "starting_structure": "a calculated one from the Materials Project"}, "ground_state": {"method": "r²SCAN+rVV10", "program": "our DFT code", "energy_above_hull_meV_per_atom": 0, "magnetic_order": "none"}, "notes_on_the_results": {"notes": ["Aligned by the mean electrostatic potential, HSE06's valence-band top lies 0.33 eV below r²SCAN+rVV10's, and its conduction-band bottom 0.17 eV above r²SCAN+rVV10's, whose gap is 2.22 eV with the supercell's settings. These values leave out spin–orbit coupling, which narrows the ground state's gap by 0.31 eV. Unless it is said below, a deep level stays put while those edges move, so its depth changes by that edge's shift.", "The level (+3/+1) takes more than one electron at once, but there the charge +2 lies 0.07 eV higher, so near that a negative U isn't shown. The level (+1/−1) takes more than one electron at once (negative U), and there the charge 0 lies 0.27 eV higher.", "At a charge of −1, it has 7 S at 2.79 to 3.17 Å, where Bi had 7 S at 2.66 to 3.22 Å. At a charge of +1, it has 7 S at 2.84 to 3.10 Å, where Bi had 7 S at 2.66 to 3.22 Å, and lies 0.4 Å off the site, and 2 S atoms have moved 0.9 to 1.0 Å off their sites, and two S have formed a bond of 2.09 Å. At a charge of +3, it has 6 S at 2.86 to 3.07 Å, where Bi had 7 S at 2.66 to 3.22 Å (of which 1 S is now 3.57 Å away), and lies 0.4 Å off the site, and 2 S atoms have moved 1.2 to 1.4 Å off their sites, and two S have formed a bond of 2.03 Å.", "The following capture's numbers are only for information, and aren't settled, since its level may in truth be shallow. At a charge of 0 the defect can capture an electron from the conduction-band bottom, which frees 2.46 eV. The atoms then move, by 1.6 amu^½ Å in mass-weighted distance, and give 0.23 eV to phonons, so the emission peaks at 2.23 eV. Of that relaxation, 0.14 eV is the correction for the cell's size, mostly for the ions' polarisation beyond it. The motion and its forces are only those within the cell. By the forces that set off that motion, the phonons' mean energy is 28 meV, and so the Huang–Rhys factor is 8.2. That makes the band 0.19 eV wide at half its height in the cold, and 0.27 eV at 300 K. The two states' parabolas cross 5.4 eV up, which is the classical barrier to capture without light. Any error in HSE06's gap passes into these energies. This capture is at the level (0/−1), 0.26 eV above the valence-band top and 2.46 eV below the conduction-band bottom. That isn't among the levels above, since the state at a charge of 0 misses being stable by 0.27 eV where it comes nearest. In that state, with one unpaired electron and 48% of the atoms' spin on three S and one Pb, it has 7 S at 2.73 to 3.17 Å, where Bi had 7 S at 2.66 to 3.22 Å.", "With the Fermi level less than 0.14 eV above the valence-band top, or less than 1.08 eV below the conduction-band bottom, its energy is below zero, so it would form until it had pushed the Fermi level back."]}, "run_times": {"this_property": ["Our DFT code, r²SCAN single point, 2 runs (20 atoms): 8 s (24 k-points) and 22 s (84 k-points) on 4 vCPUs (AMD EPYC 9R45).", "Our DFT code, r²SCAN single point with band energies, 5 runs (20 atoms): from 17 s (24 k-points, bands at 45 k-points) to 27 s (24 k-points, bands at 57 k-points) on 4 vCPUs, summing to 1.8 min.", "Our DFT code, HSE06 single point with band energies (20 atoms, 20 k-points, bands at 5 k-points): 2.4 min on 32 vCPUs (AMD EPYC).", "Our DFT code, r²SCAN DFPT Γ-point phonons, permittivity and Born charges with their ground state (20 atoms, 40 k-points, further k-points of its own for the field's response): 2.2 min on 16 vCPUs (Intel Xeon).", "pydefect, finite-size charge corrections, 25 runs: 2 to 4 s each on 4 vCPUs, summing to 61 s.", "Its runs, timed or not, include those on the perfect crystal, and any on an element, but not those behind its hull of competing phases."]}}